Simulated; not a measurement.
{"formula": "Sr3Pd2O6", "space_group": "C2/c", "property": "electronic permittivity and Born charges", "method": {"name": "HSE06 perturbation theory, with the ions held, on the structure from r²SCAN", "program": "dft", "known_error": "In our tests of HSE06 on 19 crystals without moments, the electronic permittivity was typically 2% from the measured one, and at worst 35% too low."}, "notes": ["The indices and the reflectance, at normal incidence, hold well below the gap and above the vibrations, and the polarisability is by Clausius and Mossotti's relation. A single permittivity is a mean over directions, and the single index and the reflectance follow from the mean electronic permittivity. The principal indices are listed lowest first, and the birefringence is their spread.", "Tensors have x along a and y in the plane of a and b, and a Born tensor is that of the atom at its site's listed position, with a row for each direction of the field. An element's sites are numbered in the structure's order.", "The structure's stability wasn't tested in HSE06.", "The remaining notes are on the crystal's structure and ground state.", "In our tests on compounds of Rh, Ir, Pd, Pt or Au with oxygen or a halogen, the gap in r²SCAN was typically 30 to 50% narrower than HSE06's, which may itself be too wide."], "values": {"electronic_permittivity": 4.71, "refractive_index": 2.17, "principal_refractive_indices": [2.021, 2.1, 2.376], "birefringence": 0.355, "reflectance_below_the_gap": 0.136, "electronic_polarisability_Å3_per_formula_unit": 20.5, "electronic_permittivity_tensor": [[5.09, 0, 0.75], [0, 4.41, 0], [0.75, 0, 4.65]], "born_charges_e": [{"site": "Sr1", "mean": 2.76, "tensor": [[3.13, 0, -0.28], [0, 2.64, 0], [-0.29, 0, 2.5]]}, {"site": "Sr2", "mean": 2.67, "tensor": [[2.24, 0.01, -0.19], [0.23, 2.89, 0.31], [-0.19, 0.2, 2.89]]}, {"site": "Pd1", "mean": 2.83, "tensor": [[3.25, -0.62, 1.08], [-0.11, 2.69, -0.29], [1.08, -0.5, 2.54]]}, {"site": "Pd2", "mean": 1.51, "tensor": [[2.73, 0, 1.21], [0, -0.23, 0], [1.25, 0, 2.01]]}, {"site": "O1", "mean": -2.04, "tensor": [[-2.62, 0.7, -0.24], [0.59, -1.3, -0.19], [-0.32, -0.01, -2.21]]}, {"site": "O2", "mean": -2.14, "tensor": [[-1.86, -0.48, -0.11], [-0.61, -2.83, -0.21], [-0.15, -0.36, -1.74]]}, {"site": "O3", "mean": -2.03, "tensor": [[-2.31, 0.44, -0.46], [0.06, -1.32, 0.6], [-0.36, 0.53, -2.47]]}]}, "structure": {"cell": {"a": 9.382, "b": 9.823, "c": 6.738, "beta": 90.57}, "sites": [["Sr", "4e", 0, 0.0964, 0.25], ["Sr", "8f", 0.1849, 0.4254, 0.3735], ["Pd", "4c", 0.25, 0.25, 0], ["Pd", "4e", 0, 0.6836, 0.25], ["O", "8f", 0.0555, 0.331, 0.0436], ["O", "8f", 0.1532, 0.07, 0.933], ["O", "8f", 0.2168, 0.3158, 0.7187]], "relaxed_in": "r²SCAN", "starting_structure": "a guess, made by putting other elements into another crystal's structure, and relaxing or resizing it with learned potentials"}, "ground_state": {"method": "r²SCAN", "program": "dft", "energy_above_hull_meV_per_atom": 0, "magnetic_order": "none"}, "run_times": {"this_property": ["HSE06 single point (22 atoms, 16 k-points): 15 s on 16 vCPUs (AMD EPYC).", "HSE06 DFPT permittivity and Born charges with their ground state (22 atoms, 16 k-points, further k-points of its own for the field's response): 4.1 min on 16 vCPUs (Intel Xeon).", "Together these used 69 vCPU-minutes."]}}